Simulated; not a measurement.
{"formula": "Ba3MgNb2O9", "space_group": "P-3m1", "property": "the electronic and static permittivities, Born charges and optical vibrations at Γ", "method": {"name": "the dielectric response, starting from the crystal as relaxed in r²SCAN+D4", "program": "our DFT code", "run_in": "r²SCAN+D4", "as_run": ["Our DFT code calculated the response to a field by perturbation theory in r²SCAN, and the vibrations at Γ from displacements in r²SCAN+D4, for the relaxed crystal."], "by_quantity": ["birefringence: r²SCAN, of the electrons alone, at long wavelengths; in size", "electronic permittivity: r²SCAN", "refractive index: r²SCAN, of the electrons alone, at long wavelengths"], "in_general": "Perturbation theory gives the electronic permittivity and, except in most magnets, the Born charges. Where it can't take the ground state's functional, another stands in. Harmonic vibrations give the ions' part. Against measurements, r²SCAN's electronic permittivity was typically 5% off (HSE06's 2%), at worst 31% high or 66% low, and the top frequency 3%. Across 120 crystals, r²SCAN's static permittivity was typically 4% off below 20, and 21% above. Our DFT code gives the electrons' response and force constants. A repeat uses VASP. Our own scripts take slopes where runs give only forces or Berry phases, impose symmetry and sum rules, find the modes, and apply Gonze and Lee's formulas."}, "notes": ["Our DFT code calculated the response to a field by perturbation theory in r²SCAN, and the vibrations at Γ from displacements in r²SCAN+D4, for the relaxed crystal."], "structure": {"cell": {"a": 5.773, "c": 7.085}, "sites": [["Ba", "1a", 0, 0, 0], ["Ba", "2d", "1/3", "2/3", 0.3333], ["Mg", "1b", 0, 0, 0.5], ["Nb", "2d", "1/3", "2/3", 0.8211], ["O", "3e", 0.5, 0, 0], ["O", "6i", 0.1716, 0.8284, 0.6743]], "relaxed_in": "r²SCAN+D4", "starting_structure": "a measured one from the Crystallography Open Database"}, "values": {"electronic_permittivity": "4.49 (in r²SCAN)", "static_permittivity": 37.3, "refractive_index": "2.12 (in r²SCAN)", "birefringence": "0.033 (in r²SCAN)", "lowest_optical_vibration_at_Γ_in_cm⁻¹": 100, "highest_vibration_at_Γ_without_the_longitudinal_shift_in_cm⁻¹": 792, "highest_vibration_at_Γ_with_the_longitudinal_shift_in_cm⁻¹": 795}, "notes_on_the_results": {"notes": ["Electronic permittivity ε∞, with the ions held: 4.54 in the plane of a and b and 4.40 along c, with a mean of 4.49. Well below the gap and above the vibrations, the mean gives a refractive index of 2.120, and the birefringence is 0.033, with the lower index for a field along c.", "Born charges in e, as means over directions: Ba1 +2.72 (principal values +2.03, +3.06 and +3.06), Ba2 +2.78 (principal values +2.62, +2.62 and +3.11), Mg +2.86, Nb +6.56, O1 −2.96 (principal values −5.17, −1.88 and −1.82), O2 −2.56 (principal values −3.66, −2.02 and −2.01).", "Static permittivity, with the ions free and the cell held: 42.9 in the plane of a and b and 26.2 along c, with a mean of 37.3. Of the 32.8 that the ions add to the mean, 11.2 comes from the vibration at 202 cm⁻¹ (kinetic energy 57% O and 39% Nb), 10.6 from that at 141 cm⁻¹ (43% Ba, 43% O and 13% Nb) and 3.46 from that at 279 cm⁻¹ (43% O, 35% Mg and 21% Nb). The lowest vibration that adds 0.1 or more is at 100 cm⁻¹ (95% Ba), and adds 0.65. The polar vibrations' mean frequency, weighted by what each adds and taken over inverse squares, is 170 cm⁻¹.", "Optical vibrations at Γ, without the longitudinal shift, run from 100 to 792 cm⁻¹, and number 42. The lowest one's kinetic energy is 95% Ba, and the highest one's 99% O. With the field that a long polar wave brings, the highest frequency in any direction is 795 cm⁻¹."]}, "run_times": {"this_calculation": ["Our DFT code, r²SCAN+D4 finite-difference Γ-point phonons with their ground state (15 atoms, 4×4×4 k-mesh): 29 s on 16 vCPUs (AMD EPYC).", "Our DFT code, r²SCAN DFPT permittivity and Born charges with their ground state (15 atoms, 4×4×4 k-mesh, 4×4×4 k-mesh for the density and further k-points of its own for the field's response): 18 s on 16 vCPUs (Intel Xeon).", "Together these used 13 vCPU-minutes."]}}